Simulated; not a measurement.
{"formula": "KTlCd2Cl6", "space_group": "C2/c", "property": "Bader charges", "method": {"name": "r²SCAN+rVV10, with Bader's analysis of the density", "program": "our DFT code", "known_error": "In our tests on over 100 crystals, our DFT code's and VASP's mean charges of an element differed by 0.01 e in the median, and by about 0.3 e at most, in perchlorates, where our DFT code's match a calculation with all the electrons."}, "notes": ["A Bader charge is not an oxidation state: in a salt it's usually smaller, and in an alloy it also counts how the atoms share the space.", "Our own script averages the atoms' charges, and gives any maximum of the density on a bond between two like atoms of a non-metal or metalloid to those atoms.", "The values leave out spin–orbit coupling.", "The remaining notes are on the crystal's structure and ground state.", "Without spin–orbit coupling, the gap in r²SCAN+rVV10 of a halide of Tl or Pb is typically about 10% too narrow."], "caution": "The crystal's structure or ground state is in some doubt; see the notes after the results.", "values": {"mean_charges_e": {"K": 0.87, "Tl": 0.73, "Cd": 1.21, "Cl": -0.67}, "mean_basin_volumes_Å3": {"K": 20.8, "Tl": 28.2, "Cd": 18.2, "Cl": 31.1}}, "structure": {"cell": {"a": 14.151, "b": 11.03, "c": 7.146, "beta": 97.45}, "sites": [["K", "4e", 0, 0.1645, 0.25], ["Tl", "4e", 0, 0.5298, 0.25], ["Cd", "8f", 0.2292, 0.1194, 0.6877], ["Cl", "8f", 0.1338, 0.3448, 0.0674], ["Cl", "8f", 0.1462, 0.314, 0.5635], ["Cl", "8f", 0.1367, 0.0263, -0.0422]], "relaxed_in": "r²SCAN+rVV10", "starting_structure": "a calculated one from the Alexandria database"}, "ground_state": {"method": "r²SCAN+rVV10", "program": "our DFT code", "energy_above_hull_meV_per_atom": 82, "magnetic_order": "none"}, "notes_on_the_results": {"notes": ["The remaining notes are on the crystal's structure and ground state.", "The crystal's relaxation moved far from the starting structure."]}, "run_times": {"this_property": ["Our DFT code, r²SCAN+rVV10 single point with Bader charges (20 atoms, 80 k-points): 9 s on 16 vCPUs (AMD EPYC)."]}}